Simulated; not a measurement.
{"formula": "ScMnSi", "space_group": "P4/nmm", "property": "Bader charges", "method": {"name": "r²SCAN, with Bader's analysis of the density", "program": "our DFT code", "known_error": "In our tests on over 100 crystals, our DFT code's and VASP's mean charges of an element differed by 0.01 e in the median, and by about 0.3 e at most, in perchlorates, where our DFT code's match a calculation with all the electrons."}, "notes": ["A Bader charge is not an oxidation state: in a salt it's usually smaller, and in an alloy it also counts how the atoms share the space.", "Our own script averages the atoms' charges, and gives any maximum of the density on a bond between two like atoms of a non-metal or metalloid to those atoms.", "Electrons between the atoms, as in an electride, count as an atom's unless the density has a maximum there.", "The remaining notes are on the crystal's structure and ground state.", "r²SCAN can give a metal moments that are too large, or that the real one lacks, and can choose the wrong order.", "r²SCAN's large moments on Mn made several metals' volumes over 5% too large in our tests."], "caution": "The crystal's structure or ground state is in some doubt; see the notes after the results.", "values": {"mean_charges_e": {"Sc": 1.5, "Mn": 0.22, "Si": -1.72}, "mean_basin_volumes_Å3": {"Sc": 11.9, "Mn": 13.3, "Si": 24.9}}, "structure": {"origin_choice": 2, "cell": {"a": 3.839, "c": 6.803}, "sites": [["Sc", "2c", 0.25, 0.25, 0.3456], ["Mn", "2a", 0.75, 0.25, 0], ["Si", "2c", 0.25, 0.25, 0.7624]], "relaxed_in": "r²SCAN", "starting_structure": "a calculated one from the Open Quantum Materials Database"}, "ground_state": {"method": "r²SCAN", "program": "our DFT code", "energy_above_hull_meV_per_atom": 33, "magnetic_order": "antiferromagnetic"}, "notes_on_the_results": {"notes": ["The remaining notes are on the crystal's structure and ground state.", "The crystal lies 33 meV per atom above another structure of this formula, one built by analogy with a form of ScFeSi, in space group Pnma.", "Another structure of this formula, one from the Materials Project in space group P-62m, lies 24 meV per atom below the crystal."]}, "run_times": {"this_property": ["Our DFT code, r²SCAN single point with Bader charges (6 atoms, 1,024 k-points, spin-polarised): 49 s on 4 vCPUs (AMD EPYC)."]}}